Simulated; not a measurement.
{"formula": "K3B6O10Br", "space_group": "R3m", "property": "point defect", "of": {"defect": "N on O's site", "site": ["O", "3a", 0, 0, 0.6624]}, "method": {"name": "r²SCAN supercell at one k-point, searched from several starting structures in PBEsol, corrected for its size, and set against HSE06's band edges", "program": "VASP 6.6.1, with our DFT code for the band edges and the permittivity, and pydefect 0.10.1 for the correction", "known_error": "Twenty-four acceptors' levels were 0.26 eV from measured ones on average, and mostly too deep; formation energies were 0.5 eV off for Schottky and Frenkel pairs, nearly all in halides, and a like calculation of neutral oxygen vacancies was 0.8 eV off."}, "notes": ["Charges from +1 to −1 were calculated, in a supercell of 80 atoms whose images lie 10.1 Å apart. There, at one mean-value k-point, away from Γ, VASP relaxed twelve defect structures with PBEsol, and then, with r²SCAN, the best at each charge that the defect held. A relaxation stops, often at its first step in the second functional, once it is predicted to gain under 4 meV more in the first or 8 meV in the second, and that gain is counted. One that runs out of steps may have up to 50 meV left. The size correction (after Kumagai and Oba) uses a static permittivity of 4.9 to 5.1 by axis. Of three sites it is on the one that is lowest at a charge of −1, by 0.84 and 1.00 eV in PBEsol. Its other charges were started only there, and on another site its levels may differ.", "Only the nearest neighbours are listed, so longer bonds may be left out.", "The remaining notes are on the crystal's structure and ground state.", "The gap in r²SCAN is typically 20 to 30% too narrow, by our tests."], "caution": "Some of these results are doubtful; see the notes after them.", "structure": {"cell": {"a": 10.114, "c": 8.859}, "sites": [["K", "9b", 0.1527, 0.8473, 0], ["B", "9b", 0.1501, 0.8499, 0.5538], ["B", "9b", 0.2461, 0.7539, 0.3359], ["O", "3a", 0, 0, 0.6624], ["O", "9b", 0.2222, 0.7778, 0.4928], ["O", "18c", 0.1002, 0.4328, 0.2572], ["Br", "3a", 0, 0, 0.2205]], "relaxed_in": "r²SCAN", "starting_structure": "a measured one from the Crystallography Open Database"}, "values": {"stable_charges": null, "transition_levels": null, "formation_energy_with_fermi_level_at_valence_band_top_eV": null, "formation_energy_with_fermi_level_in_mid_gap_eV": null}, "ground_state": {"method": "r²SCAN", "program": "our DFT code", "energy_above_hull_meV_per_atom": 0, "magnetic_order": "none"}, "notes_on_the_results": {"notes": ["The band edges are HSE06's, by our DFT code, 6.7 eV apart. Aligned by the mean electrostatic potential, HSE06's valence-band top lies 0.49 eV below r²SCAN's, and its conduction-band bottom 0.23 eV above r²SCAN's, whose gap is 5.93 eV with the supercell's settings. Unless it is said below, a deep level stays put while those edges move, so its depth changes by that edge's shift.", "The defect's levels aren't settled, since at a charge of +1 a run didn't finish or didn't settle.", "The study goes on without counting those runs of the defect, so none of the numbers below is settled. As the Fermi level rises through the gap, the defect's charge goes from +1 to 0, then −1. (+1/0) lies 0.18 eV above the valence-band top and 6.47 eV below the conduction-band bottom. (0/−1) lies 2.78 eV above the valence-band top and 3.87 eV below the conduction-band bottom. A missing state could only deepen the acceptor level.", "At a charge of −1, it has 3 B at 1.47 Å, where O had 3 B at 1.53 Å. At a charge of 0, with one unpaired electron and 75% of the atoms' spin on one N, it has 3 B at 1.55 Å, where O had 3 B at 1.53 Å. At a charge of +1, it has 3 B at 1.62 Å, where O had 3 B at 1.53 Å, and lies 0.3 Å off the site, and one Br atom has moved 1.6 Å towards the defect's site.", "Formation energy, not settled: 1.31 eV with the Fermi level in mid-gap (1.68 eV at the valence-band top and −2.01 eV at the conduction-band bottom), under the conditions of growth that favour the defect most, with chemical potentials, counted from the elements at 0 K, of −1.03 eV for N and −3.32 eV for O, in equilibrium with N₂ gas at 1000 K and 1 bar, solid KBr from the Materials Project, solid K₂B₄O₇ from the Materials Project and solid BN from the Materials Project. Where the energy is below zero, the defect would form until it had moved the Fermi level.", "At a charge of 0 the defect can capture an electron from the conduction-band bottom, which frees 3.87 eV. Its luminescence isn't settled, since its levels aren't, so these numbers are only for information. The atoms then move, by 2.2 amu^½ Å in mass-weighted distance, and give 1.27 eV to phonons, so the emission peaks at 2.60 eV. Of that relaxation, 0.39 eV is the correction for the cell's size, mostly for the ions' polarisation beyond it. The motion and its forces are only those within the cell. By the forces that set off that motion, the phonons' mean energy is 134 meV, and so the Huang–Rhys factor is 9.5. That makes the band 0.97 eV wide at half its height in the cold, and 0.98 eV at 300 K. The two states' parabolas cross 1.3 eV up, which is the classical barrier to capture without light. Any error in HSE06's gap passes into these energies.", "At a charge of +1 at least one starting structure didn't settle, or rearranged the whole cell, and is left out. (+1/0) lies inside r²SCAN's own valence band, and is in the gap only if it really stays put while that edge moves to HSE06's."]}, "run_times": {"this_property": ["Our DFT code, r²SCAN single point (20 atoms, 54 k-points): 11 s on 4 vCPUs (AMD EPYC).", "Our DFT code, HSE06 single point (20 atoms, 3×3×3 k-mesh): 18 s on 16 vCPUs (Intel Xeon).", "Our DFT code, r²SCAN single point with band energies (20 atoms, 100 k-points, bands at 4 k-points): 15 s on 4 vCPUs (Intel Xeon).", "Our DFT code, r²SCAN DFPT Γ-point phonons, permittivity and Born charges with their ground state (20 atoms, 54 k-points, further k-points of its own for the field's response): 35 s on 16 vCPUs (AMD EPYC).", "pydefect, finite-size charge corrections, 11 runs: 2 to 3 s each on 4 vCPUs, summing to 25 s.", "Its runs, timed or not, include those on the perfect crystal, and any on an element, but not those behind its hull of competing phases."]}}